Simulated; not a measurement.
{"formula": "Pr2O3", "space_group": "P-3m1", "property": "lattice thermal conductivity", "of": {"temperature_K": 600}, "method": {"name": "the phonons' Boltzmann equation with three-phonon, four-phonon and isotope scattering, and wave-like tunnelling between branches, on forces from r²SCAN", "program": "Our DFT code, phono3py 4.13 and FourPhonon 1.3, with our own scripts for the force constants", "known_error": "In our test of r²SCAN near 300 K on 7 crystals with such strongly damped phonons, it was typically a factor of 1.4 from the measured value, and mostly too low."}, "notes": ["The conductivity is a mean over directions, for the perfect lattice as it is at 0 K, whether or not that survives to this temperature.", "The force constants were fitted to the forces in 114 randomly displaced supercells, with Born charges found by perturbation theory in our DFT code with r²SCAN.", "The strongest bonds set the cubic forces' share, which says little of a loosely held atom.", "The carriers' medians are weighted by the heat that each mode carries, and that of the free path needn't be the product of the other two. These medians follow whichever modes still carry the heat, so more scattering can raise them.", "Branches are counted from the lowest at each wavevector.", "The phonons' mesh has 2,475 wavevectors, and a listed mode's share of the heat is that of all its equivalent wavevectors together. The modes nearest Γ also stand for the longer waves that the mesh misses, so their shares, and those of the lowest frequencies, depend on the mesh. The four-phonon rates are sampled at random, so the lifetime and share of a mode that is scattered mostly that way can be far off.", "Tunnelling between branches is in the conductivity, and is left out of the shares of the heat and of the medians.", "The 4f levels of Pr, which scatter phonons and hold heat in a real crystal, are left out.", "Wavevectors q are in the reciprocal axes of the conventional cell.", "Our tests of these vibrations against measurement had no crystal with a partly filled 4f shell in the core.", "The remaining notes are on the crystal's structure and ground state.", "Pr is calculated as trivalent, with its 4f electrons held in the core, so their moment and levels are left out. Its PAW file is pslibrary's, regenerated with an added f projector that was set by agreement with VASP.", "Pr's filled 4f level can really lie above the anions' bands, and narrow the gap greatly.", "The gap in r²SCAN is usually too narrow, unless a real 4f level lies inside it."], "caution": "Some of these results are doubtful; see the notes after them.", "structure": {"cell": {"a": 3.895, "c": 6.086}, "sites": [["Pr", "2d", "1/3", "2/3", 0.2476], ["O", "1a", 0, 0, 0], ["O", "2d", "1/3", "2/3", 0.6453]], "relaxed_in": "r²SCAN", "starting_structure": "a calculated one from the Materials Project"}, "values": {"conductivity_W_per_m_K": 2.5, "conductivity_by_axis_W_per_m_K": {"a": 2.6, "b": 2.6, "c": 2.5}, "isotopically_pure_conductivity_W_per_m_K": 2.5, "conductivity_in_100_nm_grains_W_per_m_K": 2.2, "conductivity_by_axis_within_one_100_nm_grain_W_per_m_K": {"a": 2.2, "b": 2.2, "c": 2.0}, "frequency_below_which_heat_is_carried_in_100_nm_grains_cm-1": {"50%": 85, "90%": 355}, "percent_of_heat_by_the_lowest_three_branches_in_100_nm_grains": 61, "lattice_thermal_diffusivity_mm2_per_s": 1.0, "isochoric_heat_capacity_MJ_per_m3_K": 2.47, "heat_carriers": {"median_free_path_nm": 5.9, "median_speed_km_per_s": 3.1, "median_lifetime_ps": 2.0, "percent_of_heat_capacity_that_carries_half_the_heat": 1.7}, "frequency_below_which_heat_is_carried_cm-1": {"50%": 69, "90%": 342}, "percent_of_heat_by_frequency_cm-1": {"0 to 50": 35, "50 to 100": 29, "100 to 150": 13, "150 to 200": 6, "200 to 250": 3, "250 to 300": 3, "300 to 350": 2, "350 to 400": 5, "over 400": 4}, "percent_of_heat_by_branch": {"1": 18, "2": 29, "3": 20, "4": 5, "5": 7, "6": 4, "7 to 15": 16}, "modes_that_carry_the_most_heat": [{"branch": 3, "at": "q = (1/15, 0, 0)", "equivalent_wavevectors": 6, "frequency_cm-1": 38, "speed_km_per_s": 5.9, "lifetime_ps": 11, "percent_of_heat": 4.5}, {"branch": 2, "at": "q = (0, 1/15, 1/11)", "equivalent_wavevectors": 6, "frequency_cm-1": 30, "speed_km_per_s": 3.5, "lifetime_ps": 38, "percent_of_heat": 4.4}, {"branch": 1, "at": "q = (0, 1/15, 1/11)", "equivalent_wavevectors": 6, "frequency_cm-1": 24, "speed_km_per_s": 3.5, "lifetime_ps": 33, "percent_of_heat": 3.8}, {"branch": 3, "at": "q = (1/15, 0, 1/11)", "equivalent_wavevectors": 6, "frequency_cm-1": 51, "speed_km_per_s": 6.0, "lifetime_ps": 7.0, "percent_of_heat": 2.3}, {"branch": 1, "at": "q = (1/15, 0, 0)", "equivalent_wavevectors": 6, "frequency_cm-1": 17, "speed_km_per_s": 3.3, "lifetime_ps": 18, "percent_of_heat": 2.3}, {"branch": 2, "at": "q = (1/15, 1/15, 1/11)", "equivalent_wavevectors": 12, "frequency_cm-1": 38, "speed_km_per_s": 3.8, "lifetime_ps": 9.3, "percent_of_heat": 2.1}, {"branch": 3, "at": "q = (0, 0, 1/11)", "equivalent_wavevectors": 2, "frequency_cm-1": 23, "speed_km_per_s": 4.6, "lifetime_ps": 31, "percent_of_heat": 1.9}, {"branch": 2, "at": "q = (1/15, 0, 0)", "equivalent_wavevectors": 6, "frequency_cm-1": 20, "speed_km_per_s": 3.4, "lifetime_ps": 13, "percent_of_heat": 1.7}], "heat_capacity_weighted_anharmonic_linewidth_percent_of_frequency": 7.3, "cubic_forces_at_classical_thermal_displacements_percent_of_harmonic": 22, "four_phonon_percent_of_heat_carrying_phonons_scattering": 23, "tunnelling_percent_of_conductivity": 16}, "ground_state": {"method": "r²SCAN", "program": "our DFT code", "energy_above_hull_meV_per_atom": 0, "magnetic_order_without_4f_moments": "none"}, "notes_on_the_results": {"notes": ["The conductivity would be 28% higher without four-phonon scattering, and unchanged in the relaxation-time approximation.", "Our own correction for the longest sound waves, which phono3py's mesh samples poorly, gives 8% of the conductivity.", "The grains' walls are taken to scatter every phonon. The conductivity in grains includes 0.39 W/(m K) of tunnelling, which was calculated again with the walls' scattering added to the modes' widths. The values by axis within one grain include tunnelling.", "Tunnelling isn't calculated again for the mean values without four-phonon scattering and with one isotope of each element, but is held at 0.40 W/(m K).", "By the fitted force constants, the lowest optical mode at Γ is 106 cm⁻¹, moving the atoms mostly perpendicular to c, with 97% of its kinetic energy on Pr; and the lowest mode of the waves that double the cell, at A, is 63 cm⁻¹, moving the atoms mostly perpendicular to c, with 93% of its kinetic energy on Pr. A mode can be low because its atoms are heavy, so these shares needn't show which atom is held most loosely.", "At 600 K its phonons are strongly damped. Heat then also shifts their frequencies, which is left out, and can change the value by a third or more.", "A separate calculation of its harmonic spectrum, by frozen waves, found no imaginary mode at its own wavevectors."]}, "run_times": {"this_property": ["Drawing of randomly displaced supercells: 1 s on 4 vCPUs (AMD EPYC).", "Our DFT code, r²SCAN single point, 118 runs: from 5 s (20 atoms, 2×2×2 k-mesh) to 26 s (30 atoms, 18 k-points) on 4 vCPUs (AMD EPYC), summing to 22 min.", "Our DFT code, r²SCAN DFPT permittivity and Born charges with their ground state (5 atoms, 144 k-points, 144-point k-mesh for the field's response in a reduced basis, 864-point k-mesh for the sum of the electric susceptibility): 60 s on 4 vCPUs (AMD EPYC).", "phono3py and FourPhonon, phonon Boltzmann transport with three-phonon scattering and randomly sampled four-phonon processes, after a fit of force constants to given forces (5 atoms, 2,475 three-phonon q-points): 2.6 min on 16 vCPUs (AMD EPYC).", "Together these used 2.3 vCPU-hours."]}}